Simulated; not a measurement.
{"series": "The resistance that guests add to the Σ5 (310)[001] symmetric tilt boundary of CuAl2 (θ phase)", "what_changes": "the guest", "about": "These values are gathered from the members' own records, and the series may have further members that aren't given here. A pair of members is compared in the methods that have both. The methods disagree on it if two put it in opposite orders, each by more than any stated margin, and it's otherwise too close to tell if one is within that margin. Signs are counted likewise. A percentage is null where the mean size is within the margin. Agreement between methods doesn't show that they're right.", "quantities": [{"quantity": "the added specific resistance at 1.1 guests per nm², in fΩ m²", "methods_and_checks": [{"for": ["Ag in place of Al", "Ag in place of Cu", "Al in place of Cu", "B as an interstitial", "C as an interstitial", "Cl in place of Al", "Cl in place of Cu", "Co in place of Al", "Co in place of Cu", "Cu in place of Al", "F as an interstitial", "H as an interstitial", "Mg in place of Al", "Mg in place of Cu", "Mo in place of Al", "Mo in place of Cu", "N as an interstitial", "Ni in place of Al", "Ni in place of Cu", "O as an interstitial", "P in place of Al", "P in place of Cu", "Ru in place of Al", "Ru in place of Cu", "S in place of Al", "S in place of Cu", "Si in place of Al", "Si in place of Cu", "Sn in place of Al", "Sn in place of Cu", "Ta in place of Al", "Ta in place of Cu", "Ti in place of Al", "Ti in place of Cu", "W in place of Al", "W in place of Cu", "Zn in place of Al", "Zn in place of Cu"], "about": "Landauer transmission from plane-wave DFT, in r²SCAN, PBEsol and LAK (the meta-GGA of Lebeda, Aschebrock and Kümmel), across one flat, ordered boundary that r²SCAN relaxed from potentials' proposals. The resistance leaves out the perfect crystals' ballistic one. We found no usable measurement of what a known amount of an impurity adds to a boundary's resistance. On elemental metals' clean boundaries this method missed its lab check, as in earlier studies, since real polycrystals resisted up to several times as much. The guests are an ordered array, relaxed from the lowest site that a dilute search found."}, {"for": ["Mn in place of Al", "Mn in place of Cu"], "about": "The resistance leaves out the perfect crystals' ballistic one. We found no usable measurement of what a known amount of an impurity adds to a boundary's resistance. On elemental metals' clean boundaries this method missed its lab check, as in earlier studies, since real polycrystals resisted up to several times as much. The guests are an ordered array, relaxed from the lowest site that a dilute search found."}], "members": [{"member": "Ag in place of Al", "note": "The clean boundary has 0.502 fΩ m² in r²SCAN. Its disturbed atoms lie in separate layers, or spread over more than 9 Å, so it may include a fault beside the named boundary, and its values are those of the whole. In r²SCAN and PBEsol and LAK this cell or the clean one lacks the second, refined self-consistent run, so their difference is less sure.", "r²SCAN": 0.064, "PBEsol": 0.069, "LAK": 0.065}, {"member": "Ag in place of Cu", "note": "The clean boundary has 0.502 fΩ m² in r²SCAN. Its disturbed atoms lie in separate layers, or spread over more than 9 Å, so it may include a fault beside the named boundary, and its values are those of the whole. In r²SCAN and PBEsol and LAK this cell or the clean one lacks the second, refined self-consistent run, so their difference is less sure.", "r²SCAN": -0.001, "PBEsol": 0.0, "LAK": -0.002}, {"member": "Al in place of Cu", "note": "The clean boundary has 0.502 fΩ m² in r²SCAN. Its disturbed atoms lie in separate layers, or spread over more than 9 Å, so it may include a fault beside the named boundary, and its values are those of the whole. In r²SCAN the guest hardly binds to this boundary, if at all, so it wouldn't gather there. Its site lies 1.9 Å from the plane. In r²SCAN and PBEsol and LAK this cell or the clean one lacks the second, refined self-consistent run, so their difference is less sure.", "r²SCAN": 0.044, "PBEsol": 0.049, "LAK": 0.043}, {"member": "B as an interstitial", "note": "The clean boundary has 0.502 fΩ m² in r²SCAN. Its disturbed atoms lie in separate layers, or spread over more than 9 Å, so it may include a fault beside the named boundary, and its values are those of the whole. In r²SCAN and PBEsol and LAK this cell or the clean one lacks the second, refined self-consistent run, so their difference is less sure.", "r²SCAN": 0.115, "PBEsol": 0.126, "LAK": 0.117}, {"member": "C as an interstitial", "note": "The clean boundary has 0.502 fΩ m² in r²SCAN. Its disturbed atoms lie in separate layers, or spread over more than 9 Å, so it may include a fault beside the named boundary, and its values are those of the whole. In r²SCAN and PBEsol and LAK this cell or the clean one lacks the second, refined self-consistent run, so their difference is less sure.", "r²SCAN": 0.215, "PBEsol": 0.224, "LAK": 0.218}, {"member": "Cl in place of Al", "note": "The clean boundary has 0.502 fΩ m² in r²SCAN. Its disturbed atoms lie in separate layers, or spread over more than 9 Å, so it may include a fault beside the named boundary, and its values are those of the whole. In r²SCAN and PBEsol and LAK this cell or the clean one lacks the second, refined self-consistent run, so their difference is less sure.", "r²SCAN": 0.193, "PBEsol": 0.191, "LAK": 0.203}, {"member": "Cl in place of Cu", "note": "The clean boundary has 0.502 fΩ m² in r²SCAN. Its disturbed atoms lie in separate layers, or spread over more than 9 Å, so it may include a fault beside the named boundary, and its values are those of the whole. In r²SCAN and PBEsol and LAK this cell or the clean one lacks the second, refined self-consistent run, so their difference is less sure.", "r²SCAN": 0.246, "PBEsol": 0.25, "LAK": 0.252}, {"member": "Co in place of Al", "note": "The clean boundary has 0.502 fΩ m² in r²SCAN. Its disturbed atoms lie in separate layers, or spread over more than 9 Å, so it may include a fault beside the named boundary, and its values are those of the whole. In r²SCAN and PBEsol and LAK this cell or the clean one lacks the second, refined self-consistent run, so their difference is less sure.", "r²SCAN": 0.129, "PBEsol": 0.134, "LAK": 0.132}, {"member": "Co in place of Cu", "note": "The clean boundary has 0.502 fΩ m² in r²SCAN. Its disturbed atoms lie in separate layers, or spread over more than 9 Å, so it may include a fault beside the named boundary, and its values are those of the whole. In r²SCAN and PBEsol and LAK this cell or the clean one lacks the second, refined self-consistent run, so their difference is less sure.", "r²SCAN": 0.046, "PBEsol": 0.047, "LAK": 0.048}, {"member": "Cu in place of Al", "note": "The clean boundary has 0.502 fΩ m² in r²SCAN. Its disturbed atoms lie in separate layers, or spread over more than 9 Å, so it may include a fault beside the named boundary, and its values are those of the whole. In r²SCAN and PBEsol and LAK this cell or the clean one lacks the second, refined self-consistent run, so their difference is less sure.", "r²SCAN": 0.029, "PBEsol": 0.031, "LAK": 0.027}, {"member": "F as an interstitial", "note": "The clean boundary has 0.502 fΩ m² in r²SCAN. Its disturbed atoms lie in separate layers, or spread over more than 9 Å, so it may include a fault beside the named boundary, and its values are those of the whole. In r²SCAN and PBEsol and LAK this cell or the clean one lacks the second, refined self-consistent run, so their difference is less sure.", "r²SCAN": 0.122, "PBEsol": 0.124, "LAK": 0.125}, {"member": "H as an interstitial", "note": "The clean boundary has 0.502 fΩ m² in r²SCAN. Its disturbed atoms lie in separate layers, or spread over more than 9 Å, so it may include a fault beside the named boundary, and its values are those of the whole. In r²SCAN the guest hardly binds to this boundary, if at all, so it wouldn't gather there. Its site lies 0.9 Å from the plane. In r²SCAN and PBEsol and LAK this cell or the clean one lacks the second, refined self-consistent run, so their difference is less sure.", "r²SCAN": 0.037, "PBEsol": 0.037, "LAK": 0.039}, {"member": "Mg in place of Al", "note": "The clean boundary has 0.502 fΩ m² in r²SCAN. Its disturbed atoms lie in separate layers, or spread over more than 9 Å, so it may include a fault beside the named boundary, and its values are those of the whole. In r²SCAN and PBEsol and LAK this cell or the clean one lacks the second, refined self-consistent run, so their difference is less sure.", "r²SCAN": 0.035, "PBEsol": 0.048, "LAK": 0.032}, {"member": "Mg in place of Cu", "note": "The clean boundary has 0.502 fΩ m² in r²SCAN. Its disturbed atoms lie in separate layers, or spread over more than 9 Å, so it may include a fault beside the named boundary, and its values are those of the whole. In r²SCAN and PBEsol and LAK this cell or the clean one lacks the second, refined self-consistent run, so their difference is less sure.", "r²SCAN": 0.081, "PBEsol": 0.078, "LAK": 0.083}, {"member": "Mn in place of Al", "r²SCAN": 0.07, "PBEsol": 0.11, "LDA": 0.12}, {"member": "Mn in place of Cu", "r²SCAN": 0.101, "PBEsol": 0.171, "LDA": 0.188}, {"member": "Mo in place of Al", "note": "The clean boundary has 0.502 fΩ m² in r²SCAN. Its disturbed atoms lie in separate layers, or spread over more than 9 Å, so it may include a fault beside the named boundary, and its values are those of the whole. In r²SCAN and PBEsol and LAK this cell or the clean one lacks the second, refined self-consistent run, so their difference is less sure.", "r²SCAN": 0.289, "PBEsol": 0.304, "LAK": 0.285}, {"member": "Mo in place of Cu", "note": "The clean boundary has 0.502 fΩ m² in r²SCAN. Its disturbed atoms lie in separate layers, or spread over more than 9 Å, so it may include a fault beside the named boundary, and its values are those of the whole. The dilute search set a lower form aside, since the host changed in it or the guest left. In r²SCAN and PBEsol and LAK this cell or the clean one lacks the second, refined self-consistent run, so their difference is less sure.", "r²SCAN": 0.321, "PBEsol": 0.317, "LAK": 0.327}, {"member": "N as an interstitial", "note": "The clean boundary has 0.502 fΩ m² in r²SCAN. Its disturbed atoms lie in separate layers, or spread over more than 9 Å, so it may include a fault beside the named boundary, and its values are those of the whole. In r²SCAN and PBEsol and LAK this cell or the clean one lacks the second, refined self-consistent run, so their difference is less sure.", "r²SCAN": 0.198, "PBEsol": 0.202, "LAK": 0.2}, {"member": "Ni in place of Al", "note": "The clean boundary has 0.502 fΩ m² in r²SCAN. Its disturbed atoms lie in separate layers, or spread over more than 9 Å, so it may include a fault beside the named boundary, and its values are those of the whole. In r²SCAN and PBEsol and LAK this cell or the clean one lacks the second, refined self-consistent run, so their difference is less sure.", "r²SCAN": 0.07, "PBEsol": 0.075, "LAK": 0.069}, {"member": "Ni in place of Cu", "note": "The clean boundary has 0.502 fΩ m² in r²SCAN. Its disturbed atoms lie in separate layers, or spread over more than 9 Å, so it may include a fault beside the named boundary, and its values are those of the whole. In r²SCAN and PBEsol and LAK this cell or the clean one lacks the second, refined self-consistent run, so their difference is less sure.", "r²SCAN": 0.012, "PBEsol": 0.01, "LAK": 0.011}, {"member": "O as an interstitial", "note": "The clean boundary has 0.502 fΩ m² in r²SCAN. Its disturbed atoms lie in separate layers, or spread over more than 9 Å, so it may include a fault beside the named boundary, and its values are those of the whole. In r²SCAN and PBEsol and LAK this cell or the clean one lacks the second, refined self-consistent run, so their difference is less sure.", "r²SCAN": 0.161, "PBEsol": 0.167, "LAK": 0.162}, {"member": "P in place of Al", "note": "The clean boundary has 0.502 fΩ m² in r²SCAN. Its disturbed atoms lie in separate layers, or spread over more than 9 Å, so it may include a fault beside the named boundary, and its values are those of the whole. In r²SCAN and PBEsol and LAK this cell or the clean one lacks the second, refined self-consistent run, so their difference is less sure.", "r²SCAN": 0.148, "PBEsol": 0.158, "LAK": 0.153}, {"member": "P in place of Cu", "note": "The clean boundary has 0.502 fΩ m² in r²SCAN. Its disturbed atoms lie in separate layers, or spread over more than 9 Å, so it may include a fault beside the named boundary, and its values are those of the whole. In r²SCAN and PBEsol and LAK this cell or the clean one lacks the second, refined self-consistent run, so their difference is less sure.", "r²SCAN": 0.127, "PBEsol": 0.14, "LAK": 0.127}, {"member": "Ru in place of Al", "note": "The clean boundary has 0.502 fΩ m² in r²SCAN. Its disturbed atoms lie in separate layers, or spread over more than 9 Å, so it may include a fault beside the named boundary, and its values are those of the whole. In r²SCAN and PBEsol and LAK this cell or the clean one lacks the second, refined self-consistent run, so their difference is less sure.", "r²SCAN": 0.223, "PBEsol": 0.224, "LAK": 0.229}, {"member": "Ru in place of Cu", "note": "The clean boundary has 0.502 fΩ m² in r²SCAN. Its disturbed atoms lie in separate layers, or spread over more than 9 Å, so it may include a fault beside the named boundary, and its values are those of the whole. In r²SCAN the guest hardly binds to this boundary, if at all, so it wouldn't gather there. Its site lies 2.0 Å from the plane. In r²SCAN and PBEsol and LAK this cell or the clean one lacks the second, refined self-consistent run, so their difference is less sure.", "r²SCAN": 0.093, "PBEsol": 0.096, "LAK": 0.094}, {"member": "S in place of Al", "note": "The clean boundary has 0.502 fΩ m² in r²SCAN. Its disturbed atoms lie in separate layers, or spread over more than 9 Å, so it may include a fault beside the named boundary, and its values are those of the whole. In r²SCAN and PBEsol and LAK this cell or the clean one lacks the second, refined self-consistent run, so their difference is less sure.", "r²SCAN": 0.185, "PBEsol": 0.19, "LAK": 0.193}, {"member": "S in place of Cu", "note": "The clean boundary has 0.502 fΩ m² in r²SCAN. Its disturbed atoms lie in separate layers, or spread over more than 9 Å, so it may include a fault beside the named boundary, and its values are those of the whole. In r²SCAN and PBEsol and LAK this cell or the clean one lacks the second, refined self-consistent run, so their difference is less sure.", "r²SCAN": 0.177, "PBEsol": 0.187, "LAK": 0.18}, {"member": "Si in place of Al", "note": "The clean boundary has 0.502 fΩ m² in r²SCAN. Its disturbed atoms lie in separate layers, or spread over more than 9 Å, so it may include a fault beside the named boundary, and its values are those of the whole. In r²SCAN and PBEsol and LAK this cell or the clean one lacks the second, refined self-consistent run, so their difference is less sure.", "r²SCAN": 0.035, "PBEsol": 0.033, "LAK": 0.035}, {"member": "Si in place of Cu", "note": "The clean boundary has 0.502 fΩ m² in r²SCAN. Its disturbed atoms lie in separate layers, or spread over more than 9 Å, so it may include a fault beside the named boundary, and its values are those of the whole. In r²SCAN the guest hardly binds to this boundary, if at all, so it wouldn't gather there. Its site lies 2.0 Å from the plane. In r²SCAN and PBEsol and LAK this cell or the clean one lacks the second, refined self-consistent run, so their difference is less sure.", "r²SCAN": 0.067, "PBEsol": 0.07, "LAK": 0.067}, {"member": "Sn in place of Al", "note": "The clean boundary has 0.502 fΩ m² in r²SCAN. Its disturbed atoms lie in separate layers, or spread over more than 9 Å, so it may include a fault beside the named boundary, and its values are those of the whole. In r²SCAN and PBEsol and LAK this cell or the clean one lacks the second, refined self-consistent run, so their difference is less sure.", "r²SCAN": 0.024, "PBEsol": 0.03, "LAK": 0.02}, {"member": "Sn in place of Cu", "note": "The clean boundary has 0.502 fΩ m² in r²SCAN. Its disturbed atoms lie in separate layers, or spread over more than 9 Å, so it may include a fault beside the named boundary, and its values are those of the whole. In r²SCAN and PBEsol and LAK this cell or the clean one lacks the second, refined self-consistent run, so their difference is less sure.", "r²SCAN": 0.081, "PBEsol": 0.081, "LAK": 0.08}, {"member": "Ta in place of Al", "note": "The clean boundary has 0.502 fΩ m² in r²SCAN. Its disturbed atoms lie in separate layers, or spread over more than 9 Å, so it may include a fault beside the named boundary, and its values are those of the whole. In r²SCAN and PBEsol and LAK this cell or the clean one lacks the second, refined self-consistent run, so their difference is less sure.", "r²SCAN": 0.194, "PBEsol": 0.222, "LAK": 0.182}, {"member": "Ta in place of Cu", "note": "The clean boundary has 0.502 fΩ m² in r²SCAN. Its disturbed atoms lie in separate layers, or spread over more than 9 Å, so it may include a fault beside the named boundary, and its values are those of the whole. The dilute search set a lower form aside, since the host changed in it or the guest left. In r²SCAN and PBEsol and LAK this cell or the clean one lacks the second, refined self-consistent run, so their difference is less sure.", "r²SCAN": 0.286, "PBEsol": 0.286, "LAK": 0.287}, {"member": "Ti in place of Al", "note": "The clean boundary has 0.502 fΩ m² in r²SCAN. Its disturbed atoms lie in separate layers, or spread over more than 9 Å, so it may include a fault beside the named boundary, and its values are those of the whole. In r²SCAN and PBEsol and LAK this cell or the clean one lacks the second, refined self-consistent run, so their difference is less sure.", "r²SCAN": 0.143, "PBEsol": 0.176, "LAK": 0.136}, {"member": "Ti in place of Cu", "note": "The clean boundary has 0.502 fΩ m² in r²SCAN. Its disturbed atoms lie in separate layers, or spread over more than 9 Å, so it may include a fault beside the named boundary, and its values are those of the whole. The dilute search set a lower form aside, since the host changed in it or the guest left. In r²SCAN and PBEsol and LAK this cell or the clean one lacks the second, refined self-consistent run, so their difference is less sure.", "r²SCAN": 0.265, "PBEsol": 0.268, "LAK": 0.268}, {"member": "W in place of Al", "note": "The clean boundary has 0.502 fΩ m² in r²SCAN. Its disturbed atoms lie in separate layers, or spread over more than 9 Å, so it may include a fault beside the named boundary, and its values are those of the whole. In r²SCAN and PBEsol and LAK this cell or the clean one lacks the second, refined self-consistent run, so their difference is less sure.", "r²SCAN": 0.268, "PBEsol": 0.282, "LAK": 0.262}, {"member": "W in place of Cu", "note": "The clean boundary has 0.502 fΩ m² in r²SCAN. Its disturbed atoms lie in separate layers, or spread over more than 9 Å, so it may include a fault beside the named boundary, and its values are those of the whole. In r²SCAN and PBEsol and LAK this cell or the clean one lacks the second, refined self-consistent run, so their difference is less sure.", "r²SCAN": 0.382, "PBEsol": 0.383, "LAK": 0.386}, {"member": "Zn in place of Al", "note": "The clean boundary has 0.502 fΩ m² in r²SCAN. Its disturbed atoms lie in separate layers, or spread over more than 9 Å, so it may include a fault beside the named boundary, and its values are those of the whole. In r²SCAN and PBEsol and LAK this cell or the clean one lacks the second, refined self-consistent run, so their difference is less sure.", "r²SCAN": 0.011, "PBEsol": 0.01, "LAK": 0.01}, {"member": "Zn in place of Cu", "note": "The clean boundary has 0.502 fΩ m² in r²SCAN. Its disturbed atoms lie in separate layers, or spread over more than 9 Å, so it may include a fault beside the named boundary, and its values are those of the whole. In r²SCAN the guest hardly binds to this boundary, if at all, so it wouldn't gather there. Its site lies 1.9 Å from the plane. In r²SCAN and PBEsol and LAK this cell or the clean one lacks the second, refined self-consistent run, so their difference is less sure.", "r²SCAN": 0.017, "PBEsol": 0.02, "LAK": 0.015}], "agreement": {"margin": 0.015, "PBEsol against r²SCAN": {"on_each_member's_sign": {"agree": 37, "disagree": 0, "too_close_to_tell": 3}, "on_each_pair's_order": {"agree": 696, "disagree": 3, "too_close_to_tell": 81}, "mean_difference": 0.00792, "mean_absolute_difference_as_percent_of_the_mean_size": 6.5, "mean_absolute_difference_in_changes_between_members_as_percent_of_their_mean_size": 10.6}, "LAK against r²SCAN": {"on_each_member's_sign": {"agree": 34, "disagree": 0, "too_close_to_tell": 4}, "on_each_pair's_order": {"agree": 641, "disagree": 0, "too_close_to_tell": 62}, "mean_difference": 0.000737, "mean_absolute_difference_as_percent_of_the_mean_size": 2.3, "mean_absolute_difference_in_changes_between_members_as_percent_of_their_mean_size": 4.0}, "LDA against r²SCAN": {"on_each_member's_sign": {"agree": 2, "disagree": 0}, "on_each_pair's_order": {"agree": 1, "disagree": 0}, "mean_difference": 0.0685, "mean_absolute_difference_as_percent_of_the_mean_size": 80.1, "mean_absolute_difference_in_changes_between_members_as_percent_of_their_mean_size": 119.4}}}, {"quantity": "the added specific resistance at 2.2 guests per nm², in fΩ m²", "methods_and_checks": [{"for": ["Ag in place of Al", "Ag in place of Cu", "Al in place of Cu", "B as an interstitial", "C as an interstitial", "Cl in place of Al", "Cl in place of Cu", "Co in place of Al", "Co in place of Cu", "Cu in place of Al", "F as an interstitial", "H as an interstitial", "Mg in place of Al", "Mg in place of Cu", "Mo in place of Al", "N as an interstitial", "Ni in place of Al", "Ni in place of Cu", "O as an interstitial", "P in place of Al", "P in place of Cu", "Ru in place of Al", "Ru in place of Cu", "S in place of Al", "S in place of Cu", "Si in place of Al", "Si in place of Cu", "Sn in place of Al", "Sn in place of Cu", "Ta in place of Al", "Ti in place of Al", "W in place of Al", "W in place of Cu", "Zn in place of Al", "Zn in place of Cu"], "about": "Landauer transmission from plane-wave DFT, in r²SCAN, PBEsol and LAK (the meta-GGA of Lebeda, Aschebrock and Kümmel), across one flat, ordered boundary that r²SCAN relaxed from potentials' proposals. The resistance leaves out the perfect crystals' ballistic one. We found no usable measurement of what a known amount of an impurity adds to a boundary's resistance. On elemental metals' clean boundaries this method missed its lab check, as in earlier studies, since real polycrystals resisted up to several times as much. The guests are an ordered array, relaxed from the lowest site that a dilute search found."}, {"for": ["Mn in place of Al", "Mn in place of Cu"], "about": "The resistance leaves out the perfect crystals' ballistic one. We found no usable measurement of what a known amount of an impurity adds to a boundary's resistance. On elemental metals' clean boundaries this method missed its lab check, as in earlier studies, since real polycrystals resisted up to several times as much. The guests are an ordered array, relaxed from the lowest site that a dilute search found."}], "members": [{"member": "Ag in place of Al", "note": "The clean boundary has 0.502 fΩ m² in r²SCAN. Its disturbed atoms lie in separate layers, or spread over more than 9 Å, so it may include a fault beside the named boundary, and its values are those of the whole. In r²SCAN and PBEsol and LAK this cell or the clean one lacks the second, refined self-consistent run, so their difference is less sure.", "r²SCAN": 0.117, "PBEsol": 0.121, "LAK": 0.124}, {"member": "Ag in place of Cu", "note": "The clean boundary has 0.502 fΩ m² in r²SCAN. Its disturbed atoms lie in separate layers, or spread over more than 9 Å, so it may include a fault beside the named boundary, and its values are those of the whole. In r²SCAN and PBEsol and LAK this cell or the clean one lacks the second, refined self-consistent run, so their difference is less sure.", "r²SCAN": 0.003, "PBEsol": 0.007, "LAK": 0.003}, {"member": "Al in place of Cu", "note": "The clean boundary has 0.502 fΩ m² in r²SCAN. Its disturbed atoms lie in separate layers, or spread over more than 9 Å, so it may include a fault beside the named boundary, and its values are those of the whole. In r²SCAN the guest hardly binds to this boundary, if at all, so it wouldn't gather there. Its site lies 1.9 Å from the plane. In r²SCAN and PBEsol and LAK this cell or the clean one lacks the second, refined self-consistent run, so their difference is less sure.", "r²SCAN": 0.088, "PBEsol": 0.092, "LAK": 0.088}, {"member": "B as an interstitial", "note": "The clean boundary has 0.502 fΩ m² in r²SCAN. Its disturbed atoms lie in separate layers, or spread over more than 9 Å, so it may include a fault beside the named boundary, and its values are those of the whole. In r²SCAN and PBEsol and LAK this cell or the clean one lacks the second, refined self-consistent run, so their difference is less sure.", "r²SCAN": 0.192, "PBEsol": 0.203, "LAK": 0.199}, {"member": "C as an interstitial", "note": "The clean boundary has 0.502 fΩ m² in r²SCAN. Its disturbed atoms lie in separate layers, or spread over more than 9 Å, so it may include a fault beside the named boundary, and its values are those of the whole. In r²SCAN and PBEsol and LAK this cell or the clean one lacks the second, refined self-consistent run, so their difference is less sure.", "r²SCAN": 0.388, "PBEsol": 0.384, "LAK": 0.398}, {"member": "Cl in place of Al", "note": "The clean boundary has 0.502 fΩ m² in r²SCAN. Its disturbed atoms lie in separate layers, or spread over more than 9 Å, so it may include a fault beside the named boundary, and its values are those of the whole. In r²SCAN and PBEsol and LAK this cell or the clean one lacks the second, refined self-consistent run, so their difference is less sure.", "r²SCAN": 0.303, "PBEsol": 0.306, "LAK": 0.32}, {"member": "Cl in place of Cu", "note": "The clean boundary has 0.502 fΩ m² in r²SCAN. Its disturbed atoms lie in separate layers, or spread over more than 9 Å, so it may include a fault beside the named boundary, and its values are those of the whole. From its start at the searched site the grains slid by 0.4 Å, and neighbours' distances changed by up to 1.0 Å. So the boundary has changed its form, and the added resistance includes that. In r²SCAN and PBEsol and LAK this cell or the clean one lacks the second, refined self-consistent run, so their difference is less sure.", "r²SCAN": 0.727, "PBEsol": 0.684, "LAK": 0.762}, {"member": "Co in place of Al", "note": "The clean boundary has 0.502 fΩ m² in r²SCAN. Its disturbed atoms lie in separate layers, or spread over more than 9 Å, so it may include a fault beside the named boundary, and its values are those of the whole. In r²SCAN and PBEsol and LAK this cell or the clean one lacks the second, refined self-consistent run, so their difference is less sure.", "r²SCAN": 0.223, "PBEsol": 0.23, "LAK": 0.232}, {"member": "Co in place of Cu", "note": "The clean boundary has 0.502 fΩ m² in r²SCAN. Its disturbed atoms lie in separate layers, or spread over more than 9 Å, so it may include a fault beside the named boundary, and its values are those of the whole. In r²SCAN and PBEsol and LAK this cell or the clean one lacks the second, refined self-consistent run, so their difference is less sure.", "r²SCAN": 0.118, "PBEsol": 0.12, "LAK": 0.126}, {"member": "Cu in place of Al", "note": "The clean boundary has 0.502 fΩ m² in r²SCAN. Its disturbed atoms lie in separate layers, or spread over more than 9 Å, so it may include a fault beside the named boundary, and its values are those of the whole. In r²SCAN and PBEsol and LAK this cell or the clean one lacks the second, refined self-consistent run, so their difference is less sure.", "r²SCAN": 0.062, "PBEsol": 0.065, "LAK": 0.061}, {"member": "F as an interstitial", "note": "The clean boundary has 0.502 fΩ m² in r²SCAN. Its disturbed atoms lie in separate layers, or spread over more than 9 Å, so it may include a fault beside the named boundary, and its values are those of the whole. In r²SCAN and PBEsol and LAK this cell or the clean one lacks the second, refined self-consistent run, so their difference is less sure.", "r²SCAN": 0.235, "PBEsol": 0.234, "LAK": 0.241}, {"member": "H as an interstitial", "note": "The clean boundary has 0.502 fΩ m² in r²SCAN. Its disturbed atoms lie in separate layers, or spread over more than 9 Å, so it may include a fault beside the named boundary, and its values are those of the whole. In r²SCAN the guest hardly binds to this boundary, if at all, so it wouldn't gather there. Its site lies 0.9 Å from the plane. In r²SCAN and PBEsol and LAK this cell or the clean one lacks the second, refined self-consistent run, so their difference is less sure.", "r²SCAN": 0.069, "PBEsol": 0.066, "LAK": 0.075}, {"member": "Mg in place of Al", "note": "The clean boundary has 0.502 fΩ m² in r²SCAN. Its disturbed atoms lie in separate layers, or spread over more than 9 Å, so it may include a fault beside the named boundary, and its values are those of the whole. In r²SCAN and PBEsol and LAK this cell or the clean one lacks the second, refined self-consistent run, so their difference is less sure.", "r²SCAN": 0.091, "PBEsol": 0.109, "LAK": 0.093}, {"member": "Mg in place of Cu", "note": "The clean boundary has 0.502 fΩ m² in r²SCAN. Its disturbed atoms lie in separate layers, or spread over more than 9 Å, so it may include a fault beside the named boundary, and its values are those of the whole. In r²SCAN and PBEsol and LAK this cell or the clean one lacks the second, refined self-consistent run, so their difference is less sure.", "r²SCAN": 0.087, "PBEsol": 0.084, "LAK": 0.089}, {"member": "Mn in place of Al", "r²SCAN": 0.136, "PBEsol": 0.2, "LDA": 0.22}, {"member": "Mn in place of Cu", "r²SCAN": 0.194, "PBEsol": 0.337, "LDA": 0.394}, {"member": "Mo in place of Al", "note": "The clean boundary has 0.502 fΩ m² in r²SCAN. Its disturbed atoms lie in separate layers, or spread over more than 9 Å, so it may include a fault beside the named boundary, and its values are those of the whole. In r²SCAN and PBEsol and LAK this cell or the clean one lacks the second, refined self-consistent run, so their difference is less sure.", "r²SCAN": 0.501, "PBEsol": 0.498, "LAK": 0.497}, {"member": "N as an interstitial", "note": "The clean boundary has 0.502 fΩ m² in r²SCAN. Its disturbed atoms lie in separate layers, or spread over more than 9 Å, so it may include a fault beside the named boundary, and its values are those of the whole. In r²SCAN and PBEsol and LAK this cell or the clean one lacks the second, refined self-consistent run, so their difference is less sure.", "r²SCAN": 0.353, "PBEsol": 0.364, "LAK": 0.355}, {"member": "Ni in place of Al", "note": "The clean boundary has 0.502 fΩ m² in r²SCAN. Its disturbed atoms lie in separate layers, or spread over more than 9 Å, so it may include a fault beside the named boundary, and its values are those of the whole. In r²SCAN and PBEsol and LAK this cell or the clean one lacks the second, refined self-consistent run, so their difference is less sure.", "r²SCAN": 0.095, "PBEsol": 0.115, "LAK": 0.097}, {"member": "Ni in place of Cu", "note": "The clean boundary has 0.502 fΩ m² in r²SCAN. Its disturbed atoms lie in separate layers, or spread over more than 9 Å, so it may include a fault beside the named boundary, and its values are those of the whole. In r²SCAN and PBEsol and LAK this cell or the clean one lacks the second, refined self-consistent run, so their difference is less sure.", "r²SCAN": 0.023, "PBEsol": 0.024, "LAK": 0.025}, {"member": "O as an interstitial", "note": "The clean boundary has 0.502 fΩ m² in r²SCAN. Its disturbed atoms lie in separate layers, or spread over more than 9 Å, so it may include a fault beside the named boundary, and its values are those of the whole. In r²SCAN and PBEsol and LAK this cell or the clean one lacks the second, refined self-consistent run, so their difference is less sure.", "r²SCAN": 0.273, "PBEsol": 0.287, "LAK": 0.276}, {"member": "P in place of Al", "note": "The clean boundary has 0.502 fΩ m² in r²SCAN. Its disturbed atoms lie in separate layers, or spread over more than 9 Å, so it may include a fault beside the named boundary, and its values are those of the whole. In r²SCAN and PBEsol and LAK this cell or the clean one lacks the second, refined self-consistent run, so their difference is less sure.", "r²SCAN": 0.218, "PBEsol": 0.22, "LAK": 0.233}, {"member": "P in place of Cu", "note": "The clean boundary has 0.502 fΩ m² in r²SCAN. Its disturbed atoms lie in separate layers, or spread over more than 9 Å, so it may include a fault beside the named boundary, and its values are those of the whole. In r²SCAN and PBEsol and LAK this cell or the clean one lacks the second, refined self-consistent run, so their difference is less sure.", "r²SCAN": 0.224, "PBEsol": 0.233, "LAK": 0.23}, {"member": "Ru in place of Al", "note": "The clean boundary has 0.502 fΩ m² in r²SCAN. Its disturbed atoms lie in separate layers, or spread over more than 9 Å, so it may include a fault beside the named boundary, and its values are those of the whole. In r²SCAN and PBEsol and LAK this cell or the clean one lacks the second, refined self-consistent run, so their difference is less sure.", "r²SCAN": 0.35, "PBEsol": 0.363, "LAK": 0.357}, {"member": "Ru in place of Cu", "note": "The clean boundary has 0.502 fΩ m² in r²SCAN. Its disturbed atoms lie in separate layers, or spread over more than 9 Å, so it may include a fault beside the named boundary, and its values are those of the whole. In r²SCAN the guest hardly binds to this boundary, if at all, so it wouldn't gather there. Its site lies 2.0 Å from the plane. In r²SCAN and PBEsol and LAK this cell or the clean one lacks the second, refined self-consistent run, so their difference is less sure.", "r²SCAN": 0.221, "PBEsol": 0.226, "LAK": 0.22}, {"member": "S in place of Al", "note": "The clean boundary has 0.502 fΩ m² in r²SCAN. Its disturbed atoms lie in separate layers, or spread over more than 9 Å, so it may include a fault beside the named boundary, and its values are those of the whole. In r²SCAN and PBEsol and LAK this cell or the clean one lacks the second, refined self-consistent run, so their difference is less sure.", "r²SCAN": 0.337, "PBEsol": 0.336, "LAK": 0.356}, {"member": "S in place of Cu", "note": "The clean boundary has 0.502 fΩ m² in r²SCAN. Its disturbed atoms lie in separate layers, or spread over more than 9 Å, so it may include a fault beside the named boundary, and its values are those of the whole. From its start at the searched site the grains slid by 0.4 Å, and neighbours' distances changed by up to 0.4 Å. So the boundary has changed its form, and the added resistance includes that. In r²SCAN and PBEsol and LAK this cell or the clean one lacks the second, refined self-consistent run, so their difference is less sure.", "r²SCAN": 0.322, "PBEsol": 0.327, "LAK": 0.333}, {"member": "Si in place of Al", "note": "The clean boundary has 0.502 fΩ m² in r²SCAN. Its disturbed atoms lie in separate layers, or spread over more than 9 Å, so it may include a fault beside the named boundary, and its values are those of the whole. In r²SCAN and PBEsol and LAK this cell or the clean one lacks the second, refined self-consistent run, so their difference is less sure.", "r²SCAN": 0.063, "PBEsol": 0.064, "LAK": 0.064}, {"member": "Si in place of Cu", "note": "The clean boundary has 0.502 fΩ m² in r²SCAN. Its disturbed atoms lie in separate layers, or spread over more than 9 Å, so it may include a fault beside the named boundary, and its values are those of the whole. In r²SCAN the guest hardly binds to this boundary, if at all, so it wouldn't gather there. Its site lies 2.0 Å from the plane. In r²SCAN and PBEsol and LAK this cell or the clean one lacks the second, refined self-consistent run, so their difference is less sure.", "r²SCAN": 0.127, "PBEsol": 0.123, "LAK": 0.132}, {"member": "Sn in place of Al", "note": "The clean boundary has 0.502 fΩ m² in r²SCAN. Its disturbed atoms lie in separate layers, or spread over more than 9 Å, so it may include a fault beside the named boundary, and its values are those of the whole. In r²SCAN and PBEsol and LAK this cell or the clean one lacks the second, refined self-consistent run, so their difference is less sure.", "r²SCAN": 0.042, "PBEsol": 0.057, "LAK": 0.037}, {"member": "Sn in place of Cu", "note": "The clean boundary has 0.502 fΩ m² in r²SCAN. Its disturbed atoms lie in separate layers, or spread over more than 9 Å, so it may include a fault beside the named boundary, and its values are those of the whole. From its start at the searched site the grains slid by 0.6 Å, and neighbours' distances changed by up to 0.6 Å. So the boundary has changed its form, and the added resistance includes that. In r²SCAN and PBEsol and LAK this cell or the clean one lacks the second, refined self-consistent run, so their difference is less sure.", "r²SCAN": 0.151, "PBEsol": 0.149, "LAK": 0.157}, {"member": "Ta in place of Al", "note": "The clean boundary has 0.502 fΩ m² in r²SCAN. Its disturbed atoms lie in separate layers, or spread over more than 9 Å, so it may include a fault beside the named boundary, and its values are those of the whole. In r²SCAN and PBEsol and LAK this cell or the clean one lacks the second, refined self-consistent run, so their difference is less sure.", "r²SCAN": 0.383, "PBEsol": 0.423, "LAK": 0.362}, {"member": "Ti in place of Al", "note": "The clean boundary has 0.502 fΩ m² in r²SCAN. Its disturbed atoms lie in separate layers, or spread over more than 9 Å, so it may include a fault beside the named boundary, and its values are those of the whole. In r²SCAN and PBEsol and LAK this cell or the clean one lacks the second, refined self-consistent run, so their difference is less sure.", "r²SCAN": 0.331, "PBEsol": 0.364, "LAK": 0.321}, {"member": "W in place of Al", "note": "The clean boundary has 0.502 fΩ m² in r²SCAN. Its disturbed atoms lie in separate layers, or spread over more than 9 Å, so it may include a fault beside the named boundary, and its values are those of the whole. In r²SCAN and PBEsol and LAK this cell or the clean one lacks the second, refined self-consistent run, so their difference is less sure.", "r²SCAN": 0.476, "PBEsol": 0.471, "LAK": 0.468}, {"member": "W in place of Cu", "note": "The clean boundary has 0.502 fΩ m² in r²SCAN. Its disturbed atoms lie in separate layers, or spread over more than 9 Å, so it may include a fault beside the named boundary, and its values are those of the whole. From its start at the searched site the grains slid by 0.7 Å, and neighbours' distances changed by up to 1.1 Å. So the boundary has changed its form, and the added resistance includes that. In r²SCAN and PBEsol and LAK this cell or the clean one lacks the second, refined self-consistent run, so their difference is less sure.", "r²SCAN": 0.704, "PBEsol": 0.689, "LAK": 0.704}, {"member": "Zn in place of Al", "note": "The clean boundary has 0.502 fΩ m² in r²SCAN. Its disturbed atoms lie in separate layers, or spread over more than 9 Å, so it may include a fault beside the named boundary, and its values are those of the whole. In r²SCAN and PBEsol and LAK this cell or the clean one lacks the second, refined self-consistent run, so their difference is less sure.", "r²SCAN": 0.015, "PBEsol": 0.013, "LAK": 0.013}, {"member": "Zn in place of Cu", "note": "The clean boundary has 0.502 fΩ m² in r²SCAN. Its disturbed atoms lie in separate layers, or spread over more than 9 Å, so it may include a fault beside the named boundary, and its values are those of the whole. In r²SCAN the guest hardly binds to this boundary, if at all, so it wouldn't gather there. Its site lies 1.9 Å from the plane. In r²SCAN and PBEsol and LAK this cell or the clean one lacks the second, refined self-consistent run, so their difference is less sure.", "r²SCAN": 0.032, "PBEsol": 0.039, "LAK": 0.03}], "agreement": {"margin": 0.015, "PBEsol against r²SCAN": {"on_each_member's_sign": {"agree": 35, "disagree": 0, "too_close_to_tell": 2}, "on_each_pair's_order": {"agree": 609, "disagree": 7, "too_close_to_tell": 50}, "mean_difference": 0.00954, "mean_absolute_difference_as_percent_of_the_mean_size": 6.3, "mean_absolute_difference_in_changes_between_members_as_percent_of_their_mean_size": 11.5}, "LAK against r²SCAN": {"on_each_member's_sign": {"agree": 33, "disagree": 0, "too_close_to_tell": 2}, "on_each_pair's_order": {"agree": 554, "disagree": 0, "too_close_to_tell": 41}, "mean_difference": 0.00383, "mean_absolute_difference_as_percent_of_the_mean_size": 3.0, "mean_absolute_difference_in_changes_between_members_as_percent_of_their_mean_size": 4.8}, "LDA against r²SCAN": {"on_each_member's_sign": {"agree": 2, "disagree": 0}, "on_each_pair's_order": {"agree": 1, "disagree": 0}, "mean_difference": 0.142, "mean_absolute_difference_as_percent_of_the_mean_size": 86.1, "mean_absolute_difference_in_changes_between_members_as_percent_of_their_mean_size": 200.0}}}]}